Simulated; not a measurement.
{"formula": "C15H15NO3", "space_group": "P2_1", "property": "electric field gradients and quadrupole couplings", "method": {"name": "r²SCAN+rVV10", "program": "dft", "known_error": "In our tests on 74 crystals, 83 quadrupole couplings of various elements lay typically 10% from the measured ones, and within 25% four times in five, though small ones can be far off."}, "notes": ["The gradients are for atoms at rest. Vzz is the tensor's principal value of largest size. A coupling is the size of eQVzz/h, for the isotope's tabulated quadrupole moment Q (Stone, IAEA, INDC(NDS)-0833, 2021). A site's number counts its element's sites in the structure's order.", "Our tests had no ²H, and no ¹⁴N in a molecule. Where water or a CH₃, NH₃ or NH₄ group turns, a measured coupling is an average, and can be far smaller.", "The remaining notes are on the crystal's structure and ground state.", "In a crystal of molecules, the gap in r²SCAN+rVV10 was typically 35 to 45% narrower than by G₀W₀ in our tests."], "caution": "Some of these results are doubtful; see the notes after them.", "values": {"sites": {"C1": {"Vzz_1e21_V_per_m2": 3.1, "asymmetry": 0.09}, "C2": {"Vzz_1e21_V_per_m2": 2.51, "asymmetry": 0.51}, "C3": {"Vzz_1e21_V_per_m2": 2.82, "asymmetry": 0.19}, "C4": {"Vzz_1e21_V_per_m2": 5.2, "asymmetry": 0.09}, "C5": {"Vzz_1e21_V_per_m2": -0.75, "asymmetry": 0.97}, "C6": {"Vzz_1e21_V_per_m2": 3.05, "asymmetry": 0.1}, "C7": {"Vzz_1e21_V_per_m2": 3.1, "asymmetry": 0.46}, "C8": {"Vzz_1e21_V_per_m2": 2.88, "asymmetry": 0.19}, "C9": {"Vzz_1e21_V_per_m2": 3.07, "asymmetry": 0.87}, "C10": {"Vzz_1e21_V_per_m2": 2.27, "asymmetry": 0.29}, "C11": {"Vzz_1e21_V_per_m2": 3.02, "asymmetry": 0.11}, "C12": {"Vzz_1e21_V_per_m2": 4.77, "asymmetry": 0.32}, "C13": {"Vzz_1e21_V_per_m2": -2.44, "asymmetry": 0.72}, "C14": {"Vzz_1e21_V_per_m2": 0.9, "asymmetry": 0.8}, "C15": {"Vzz_1e21_V_per_m2": 1.93, "asymmetry": 0.13}, "H1": {"Vzz_1e21_V_per_m2": 2.84, "asymmetry": 0.08, "isotope": "2H", "quadrupole_coupling_size_MHz": 0.196, "highest_NQR_line_MHz": 0.151}, "H2": {"Vzz_1e21_V_per_m2": 2.82, "asymmetry": 0.05, "isotope": "2H", "quadrupole_coupling_size_MHz": 0.195, "highest_NQR_line_MHz": 0.149}, "H3": {"Vzz_1e21_V_per_m2": 2.58, "asymmetry": 0.02, "isotope": "2H", "quadrupole_coupling_size_MHz": 0.178, "highest_NQR_line_MHz": 0.134}, "H4": {"Vzz_1e21_V_per_m2": 2.81, "asymmetry": 0.03, "isotope": "2H", "quadrupole_coupling_size_MHz": 0.194, "highest_NQR_line_MHz": 0.148}, "H5": {"Vzz_1e21_V_per_m2": 2.81, "asymmetry": 0.06, "isotope": "2H", "quadrupole_coupling_size_MHz": 0.194, "highest_NQR_line_MHz": 0.149}, "H6": {"Vzz_1e21_V_per_m2": 2.71, "asymmetry": 0.07, "isotope": "2H", "quadrupole_coupling_size_MHz": 0.187, "highest_NQR_line_MHz": 0.143}, "H7": {"Vzz_1e21_V_per_m2": 2.87, "asymmetry": 0.04, "isotope": "2H", "quadrupole_coupling_size_MHz": 0.198, "highest_NQR_line_MHz": 0.151}, "H8": {"Vzz_1e21_V_per_m2": 2.51, "asymmetry": 0.04, "isotope": "2H", "quadrupole_coupling_size_MHz": 0.174, "highest_NQR_line_MHz": 0.132}, "H9": {"Vzz_1e21_V_per_m2": 2.89, "asymmetry": 0.07, "isotope": "2H", "quadrupole_coupling_size_MHz": 0.2, "highest_NQR_line_MHz": 0.153}, "H10": {"Vzz_1e21_V_per_m2": 2.77, "asymmetry": 0.07, "isotope": "2H", "quadrupole_coupling_size_MHz": 0.191, "highest_NQR_line_MHz": 0.147}, "H11": {"Vzz_1e21_V_per_m2": 2.77, "asymmetry": 0.02, "isotope": "2H", "quadrupole_coupling_size_MHz": 0.191, "highest_NQR_line_MHz": 0.144}, "H12": {"Vzz_1e21_V_per_m2": 2.61, "asymmetry": 0.07, "isotope": "2H", "quadrupole_coupling_size_MHz": 0.18, "highest_NQR_line_MHz": 0.139}, "H13": {"Vzz_1e21_V_per_m2": 2.79, "asymmetry": 0.02, "isotope": "2H", "quadrupole_coupling_size_MHz": 0.193, "highest_NQR_line_MHz": 0.146}, "H14": {"Vzz_1e21_V_per_m2": 2.9, "asymmetry": 0.05, "isotope": "2H", "quadrupole_coupling_size_MHz": 0.201, "highest_NQR_line_MHz": 0.153}, "H15": {"Vzz_1e21_V_per_m2": 2.85, "asymmetry": 0.07, "isotope": "2H", "quadrupole_coupling_size_MHz": 0.197, "highest_NQR_line_MHz": 0.152}, "O1": {"Vzz_1e21_V_per_m2": -17.0, "asymmetry": 0.26, "isotope": "17O", "quadrupole_coupling_size_MHz": 10.5, "highest_NQR_line_MHz": 3.12}, "O2": {"Vzz_1e21_V_per_m2": 15.7, "asymmetry": 0.75, "isotope": "17O", "quadrupole_coupling_size_MHz": 9.74, "highest_NQR_line_MHz": 2.68}, "O3": {"Vzz_1e21_V_per_m2": -12.6, "asymmetry": 0.57, "isotope": "17O", "quadrupole_coupling_size_MHz": 7.78, "highest_NQR_line_MHz": 2.21}, "N": {"Vzz_1e21_V_per_m2": -10.3, "asymmetry": 0.06, "Vzz_axis": "at 86° to its shortest bond (to C)", "isotope": "14N", "quadrupole_coupling_size_MHz": 5.1, "highest_NQR_line_MHz": 3.9}}}, "structure": {"cell": {"a": 8.108, "b": 5.946, "c": 12.734, "beta": 98.41}, "sites": [["C", "2a", 0.042, 0, 0.2039], ["C", "2a", 0.0294, 0.6996, 0.838], ["C", "2a", 0.0732, 0.3702, 0.1327], ["C", "2a", 0.1147, 0.0149, 0.6028], ["C", "2a", 0.1584, 0.0482, 0.4922], ["C", "2a", 0.2139, 0.9691, 0.216], ["C", "2a", 0.2162, 0.7254, 0.8509], ["C", "2a", 0.2446, 0.3394, 0.1444], ["C", "2a", 0.2466, 0.874, 0.6648], ["C", "2a", 0.2906, 0.6606, 0.609], ["C", "2a", 0.3151, 0.1384, 0.1855], ["C", "2a", 0.2961, 0.8307, 0.9568], ["C", "2a", 0.3377, 0.0771, 0.8257], ["C", "2a", 0.3474, 0.0123, 0.5032], ["C", "2a", 0.3915, 0.8663, 0.601], ["H", "2a", 0.019, 0.5275, 0.1007], ["H", "2a", 0.0368, 0.3676, 0.7723], ["H", "2a", 0.0904, 0.9228, 0.4395], ["H", "2a", 0.1186, 0.2133, 0.4611], ["H", "2a", 0.2046, 0.6066, 0.5403], ["H", "2a", 0.21, 0.8431, 0.0146], ["H", "2a", 0.2681, 0.8119, 0.2476], ["H", "2a", 0.2715, 0.5611, 0.8399], ["H", "2a", 0.3237, 0.4719, 0.1209], ["H", "2a", 0.3428, 0.5276, 0.6619], ["H", "2a", 0.3857, 0.9378, 0.4322], ["H", "2a", 0.4091, 0.7424, 0.9912], ["H", "2a", 0.4114, 0.1733, 0.517], ["H", "2a", 0.4482, 0.1105, 0.192], ["H", "2a", 0.4836, 0.3718, 0.3551], ["O", "2a", -0.0043, 0.0949, 0.6375], ["O", "2a", 0.3436, 0.0574, 0.9318], ["O", "2a", 0.386, 0.244, 0.7841], ["N", "2a", 0.2732, 0.887, 0.7768]], "relaxed_in": "r²SCAN+rVV10", "starting_structure": "a measured one from the Crystallography Open Database"}, "ground_state": {"method": "r²SCAN+rVV10", "program": "dft", "energy_above_hull_meV_per_atom": 204, "magnetic_order": "none"}, "notes_on_the_results": {"notes": ["Among the atoms of N, Vzz lies along 2 different directions.", "By Löwdin's projections, N's p orbital along the axis of Vzz holds 1.63 electrons, and the two across it 1.17 each on average. These counts move charge from anions to cations, so they compare only between sites with like neighbours, and to about 0.03 electron. In our tests such counts followed large changes of a gradient, but not always those of about 10%.", "Where the asymmetry is near 1, Vzz's sign and axis say little.", "The remaining notes are on the crystal's structure and ground state.", "Its volume ends 5% smaller than in the measured structure from which it began. The calculation leaves out thermal and zero-point expansion."]}, "run_times": {"this_property": ["r²SCAN+rVV10 single point with electric field gradients (68 atoms, 72 k-points): 26 s on 16 vCPUs (AMD EPYC).", "r²SCAN+rVV10 single point (68 atoms, 72 k-points): 39 s on 16 vCPUs (AMD EPYC).", "Together these used 17 vCPU-minutes."]}}